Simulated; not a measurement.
{"layers_of": "Cl", "formula": "Cl", "series": "Only the coverage changes.", "face": "Ni₂Al₃(10-11)", "about": "Part of a network of reactions for the thermal atomic layer deposition of Ni2Al3 on itself. The slab was cut from the crystal at rev-vdW-DF2's lattice (a = 4.023, c = 4.895 Å), and is 8.5 Å thick, with its lowest 56% of atoms held and Al outermost. In rev-vdW-DF2 it had the lowest surface energy of 27 endings of 9 low-index faces that aren't polar, each in its smallest cell, at chemical potentials midway between those of the film's equilibria with its two neighbouring solids. In rev-vdW-DF2's tests of this slab with Cl, CO and an adatom, a finer k-mesh than the energies' moved an energy of adsorption by up to 0.01 eV (0.9%), a wider cell (where the site was the same) by 0.01 eV (0.9%), and more held layers by 0.04 eV (2.9%), where the percentages are of those energies' mean size.", "method": "Plane-wave PAW DFT in our DFT code. rev-vdW-DF2 made the structures and vibrations, from starts that learned potentials proposed, and r²SCAN+rVV10, optB88-vdW and RPBE are single points on those structures. optB88-vdW is close kin to rev-vdW-DF2, so their agreement shows little. RPBE has no dispersion, so it binds large fragments too weakly, to the slab and to each other. A star marks what is adsorbed. Energies are electronic, with no zero-point energy unless they say so. PET-MAD ran with D3 dispersion. The slab is Al60Ni30, with its lowest 50 atoms held, in a cell of 1.21 nm² by 25 Å, with a dipole correction. Its k-mesh is 2×2 shifted for structures and 3×3 for energies, which are extrapolated from a Gaussian smearing of 0.2 eV. Each energy had a search for lower electronic states. rev-vdW-DF2's also tested for a magnet, and the other methods have spin only where it found one. Each layer is the lowest that was found with every copy whole and touching the slab, and with no atom of the slab over about 1.8 Å from its site. It has to repeat with the cell, so an order that doesn't fit is missed. Copies may not come within bonding distance, of about 1.25 single bonds, except by metal, Si or B atoms, or as bare P. Nothing here tests a layer against breaking up, or against a compound of the film.", "known_errors": ["Against 9 binding energies of H, O and small molecules on Ru, Rh and Ir, derived from measurements, the mean absolute error was 0.33 eV (29% of the mean size) in rev-vdW-DF2, 0.49 (43%) in r²SCAN+rVV10, 0.33 (29%) in optB88-vdW and 0.29 (25%) in RPBE. In rev-vdW-DF2, all of them were too strong. RPBE's error is mostly that of NH₃ and two alkanes, which it binds too weakly or not at all. In rev-vdW-DF2, 7 differences between them of over 0.2 eV (0.61 on average) were 25% off, and 100% had the right sign. So rev-vdW-DF2 missed our pass mark (0.2 eV and 25%, with differences under 50% off and 85% right in sign). Trends between faces are barely tested. No measured case had a halogen, a precursor or a large ligand, or was on Mo or a compound.", "Against the 7 densest layers seen in vacuum on Ru and Rh, the mean absolute error was 0.10 of a layer (17% of the mean size) in rev-vdW-DF2, 0.14 (23%) in r²SCAN+rVV10, 0.10 (17%) in optB88-vdW and 0.08 (14%) in RPBE. Ours end where one more molecule binds by under 30 kT, partly at assumed temperatures, and Cl's and Br's were 56% and 31% too dense in rev-vdW-DF2, though slow sticking may limit the measured ones. Against 2 measured falls of binding with coverage on Ru, the mean absolute error was 0.18 eV (41% of the mean size) in rev-vdW-DF2, 0.15 (34%) in r²SCAN+rVV10, 0.18 (40%) in optB88-vdW and 0.07 (16%) in RPBE. So rev-vdW-DF2 met our pass mark (20% in the layers, and 0.2 eV and 50% in the falls). No measured case was of a large ligand, or on Mo or a compound.", "For 42 random fragments and faces, a search twice as long from another seed differed by 0.010 eV a copy on average over 216 counts (4% of their mean change with coverage), and 0.24 at worst, where no atom of the slab had moved by over 0.8 Å. Where one had, it was 0.037 eV a copy on average over 69 counts (11% of their mean change with coverage), and 0.23 at worst.", "In 54 random cases with no spin in the narrower cells, VASP's r²SCAN+rVV10 gave the changes in a copy's mean energy with coverage within 0.011 eV of this program's on average (2.4% of their mean size), and 0.05 eV at worst."], "search": "At each count the learned potential PET-MAD began 64 to 80 relaxations, of ordered and random arrangements and of changes to the lowest. Another learned potential also ranked the lowest, with short anneals. DFT relaxed up to 4 of each count, and a lower one may exist.", "reaction": "½ Cl2(g) → Cl*", "how_to_read": "A further copy's energy is the mean for those added since the row before. Structures have z from the clean slab's highest atom. Only the last listed copy vibrates, with everything else still, and it needn't be a typical one.", "clean_face_in_rev-vdW-DF2": {"sides_Å": [[11.72, 0.0], [-5.55, 10.32]], "repeats_of_its_smallest_cell": 5, "work_function_eV": 3.87, "highest_atoms_Å": "Ni -1.27 9.65 -1.27; Ni 0.83 1.39 -1.27; Ni 2.19 7.58 -1.27; Ni 5.64 5.52 -1.28; Ni 9.09 3.45 -1.27; Ni 6.43 2.92 -1.21; Ni 2.98 4.98 -1.21; Ni 9.88 0.86 -1.21; Ni -3.93 9.11 -1.21; Ni -0.48 7.05 -1.21; Al 5.34 1.11 0.00; Al 1.90 3.17 0.00; Al 3.25 9.36 0.00; Al 6.70 7.30 0.00; Al -1.56 5.23 0.00; Al 7.98 1.59 -0.06; Al 4.53 3.67 -0.06; Al 5.88 9.85 -0.06; Al -2.38 7.78 -0.06; Al 1.07 5.72 -0.06; Al 0.63 8.89 -0.01; Al 2.72 0.63 0.00; Al 4.08 6.82 0.00; Al 7.53 4.76 -0.01; Al -0.73 2.70 -0.01"}, "layers": [{"copies": 1, "per_nm²": 0.8, "each_further_copy_eV": {"rev-vdW-DF2": -2.93, "r²SCAN+rVV10": -3.14, "optB88-vdW": -2.98, "RPBE": -2.69, "range": "0.45 eV, 15% of their mean size (0.21 eV without RPBE)", "signs": "agree"}, "in_rev-vdW-DF2": {"copies_by_their_bonds": {"Cl to 2 Al": 1}, "bonds_to_the_slab_Å": {"Cl–Al": "2.42 to 2.44"}, "mean_bader_charge_e": -0.88, "work_function_eV": 4.06, "largest_move_of_a_slab_atom_Å": 0.31, "the_last_copy's_wavenumbers_cm-1": "81 99 222", "structure_Å": "Cl 0.89 7.34 2.10"}}, {"copies": 5, "per_nm²": 4.1, "each_further_copy_eV": {"rev-vdW-DF2": -2.74, "r²SCAN+rVV10": -2.91, "optB88-vdW": -2.81, "RPBE": -2.43, "range": "0.48 eV, 18% of their mean size (0.17 eV without RPBE)", "signs": "agree"}, "mean_of_all_copies_eV": {"rev-vdW-DF2": -2.78, "r²SCAN+rVV10": -2.95, "optB88-vdW": -2.85, "RPBE": -2.49}, "in_rev-vdW-DF2": {"copies_by_their_bonds": {"Cl to 2 Al": 5}, "bonds_to_the_slab_Å": {"Cl–Al": "2.42 to 2.44"}, "to_the_nearest_other_copy_Å": "4.02", "mean_bader_charge_e": -0.85, "work_function_eV": 4.84, "largest_move_of_a_slab_atom_Å": 0.26, "the_last_copy's_wavenumbers_cm-1": "82 99 224", "structure_Å": "Cl 9.48 2.24 2.05; Cl -0.88 8.43 2.05; Cl 2.58 6.36 2.05; Cl 1.22 0.17 2.05; Cl 6.03 4.30 2.05"}}, {"copies": 7, "per_nm²": 5.8, "each_further_copy_eV": {"rev-vdW-DF2": -2.28, "r²SCAN+rVV10": -2.52, "optB88-vdW": -2.34, "RPBE": -1.85, "range": "0.67 eV, 30% of their mean size (0.24 eV without RPBE)", "signs": "agree"}, "mean_of_all_copies_eV": {"rev-vdW-DF2": -2.64, "r²SCAN+rVV10": -2.83, "optB88-vdW": -2.7, "RPBE": -2.3}, "in_rev-vdW-DF2": {"copies_by_their_bonds": {"Cl to 2 Al": 5, "Cl to 1 Al": 2}, "bonds_to_the_slab_Å": {"Cl–Al": "2.18 to 2.58"}, "to_the_nearest_other_copy_Å": "3.35 to 3.52", "mean_bader_charge_e": -0.83, "work_function_eV": 5.05, "largest_move_of_a_slab_atom_Å": 0.39, "the_last_copy_is_bonded": "Cl to 1 Al", "the_last_copy's_wavenumbers_cm-1": "55 90 290", "structure_Å": "Cl 0.94 10.29 1.77; Cl 4.57 5.18 2.09; Cl -1.93 8.42 2.28; Cl 8.50 5.36 1.84; Cl 1.06 0.36 2.09; Cl 9.48 2.14 2.03; Cl 1.29 6.44 2.34"}}, {"copies": 10, "per_nm²": 8.3, "each_further_copy_eV": {"rev-vdW-DF2": -2.11, "r²SCAN+rVV10": -2.3, "optB88-vdW": -2.17, "RPBE": -1.63, "range": "0.67 eV, 33% of their mean size (0.19 eV without RPBE)", "signs": "agree"}, "mean_of_all_copies_eV": {"rev-vdW-DF2": -2.48, "r²SCAN+rVV10": -2.67, "optB88-vdW": -2.54, "RPBE": -2.1}, "in_rev-vdW-DF2": {"copies_by_their_bonds": {"Cl to 2 Al": 5, "Cl to 1 Al": 5}, "bonds_to_the_slab_Å": {"Cl–Al": "2.17 to 2.60"}, "to_the_nearest_other_copy_Å": "3.31 to 3.37", "mean_bader_charge_e": -0.81, "work_function_eV": 5.45, "largest_move_of_a_slab_atom_Å": 0.5, "the_last_copy_is_bonded": "Cl to 2 Al", "the_last_copy's_wavenumbers_cm-1": "111 128 257", "structure_Å": "Cl 0.49 3.16 1.87; Cl 4.43 4.41 2.28; Cl -5.04 10.19 2.28; Cl 3.86 1.10 1.90; Cl 4.21 8.00 1.82; Cl 1.26 6.41 2.20; Cl -1.74 8.12 2.21; Cl 8.48 2.51 2.33; Cl 7.30 6.04 1.92; Cl 6.96 -0.44 1.75"}}, {"copies": 12, "per_nm²": 9.9, "each_further_copy_eV": {"rev-vdW-DF2": -1.87, "r²SCAN+rVV10": -2.0, "optB88-vdW": -1.89, "RPBE": -1.18, "range": "0.82 eV, 47% of their mean size (0.13 eV without RPBE)", "signs": "agree"}, "mean_of_all_copies_eV": {"rev-vdW-DF2": -2.38, "r²SCAN+rVV10": -2.56, "optB88-vdW": -2.43, "RPBE": -1.95}, "in_rev-vdW-DF2": {"copies_by_their_bonds": {"Cl to 2 Al": 8, "Cl to 1 Al": 2, "Cl to 4 Al": 1, "Cl to 3 Al": 1}, "bonds_to_the_slab_Å": {"Cl–Al": "2.18 to 2.83"}, "to_the_nearest_other_copy_Å": "3.17 to 3.35", "mean_bader_charge_e": -0.82, "work_function_eV": 5.21, "largest_move_of_a_slab_atom_Å": 0.55, "the_last_copy_is_bonded": "Cl to 3 Al", "the_last_copy's_wavenumbers_cm-1": "120 148 219", "structure_Å": "Cl 4.38 1.42 1.82; Cl -4.02 10.10 2.08; Cl 1.92 6.59 2.05; Cl -1.23 4.97 2.18; Cl 7.67 6.45 1.72; Cl 4.78 8.30 1.66; Cl 1.76 3.21 2.20; Cl 10.60 1.51 2.06; Cl 4.71 4.91 2.05; Cl 7.65 3.09 2.03; Cl -1.08 8.36 2.01; Cl 1.82 9.98 1.69"}}, {"copies": 13, "per_nm²": 10.8, "each_further_copy_eV": {"rev-vdW-DF2": -0.93, "r²SCAN+rVV10": -1.13, "optB88-vdW": -1.04, "RPBE": -0.18, "range": "0.95 eV, 116% of their mean size (0.20 eV without RPBE)", "signs": "agree"}, "mean_of_all_copies_eV": {"rev-vdW-DF2": -2.27, "r²SCAN+rVV10": -2.45, "optB88-vdW": -2.32, "RPBE": -1.81}, "in_rev-vdW-DF2": {"copies_by_their_bonds": {"Cl to 2 Al": 7, "Cl to 1 Al": 6}, "bonds_to_the_slab_Å": {"Cl–Al": "2.14 to 2.45"}, "to_the_nearest_other_copy_Å": "3.05 to 3.22", "mean_bader_charge_e": -0.8, "work_function_eV": 5.68, "largest_move_of_a_slab_atom_Å": 0.57, "the_last_copy_is_bonded": "Cl to 1 Al", "the_last_copy's_wavenumbers_cm-1": "147 153 300", "structure_Å": "Cl 5.18 7.13 1.86; Cl 9.48 2.20 2.04; Cl 3.11 0.62 2.14; Cl -3.49 7.53 1.83; Cl 2.88 9.32 2.08; Cl 0.88 3.09 1.78; Cl -0.38 8.50 1.99; Cl 6.39 1.25 1.78; Cl 7.29 4.52 2.23; Cl -1.21 5.33 2.12; Cl 4.18 3.80 2.20; Cl 2.05 6.22 2.01; Cl -5.57 10.18 2.25"}}, {"copies": 14, "per_nm²": 11.6, "mean_of_all_copies_eV": {"rev-vdW-DF2": -2.12, "r²SCAN+rVV10": -2.29, "optB88-vdW": -2.17, "RPBE": -1.65}, "in_rev-vdW-DF2": {"copies_by_their_bonds": {"Cl to 2 Al": 10, "Cl to 1 Al": 3, "Cl to 4 Al and 1 Ni": 1}, "bonds_to_the_slab_Å": {"Cl–Al": "2.14 to 2.68", "Cl–Ni": "2.45"}, "to_the_nearest_other_copy_Å": "2.94 to 3.14", "mean_bader_charge_e": -0.83, "work_function_eV": 5.26, "largest_move_of_a_slab_atom_Å": 1.34, "the_last_copy_is_bonded": "Cl to 2 Al", "the_last_copy's_wavenumbers_cm-1": "190 226 257", "structure_Å": "Cl 4.41 7.98 1.67; Cl 2.58 0.68 2.18; Cl 8.91 2.25 2.22; Cl 0.56 3.21 1.92; Cl -4.02 7.71 1.94; Cl 1.89 9.89 1.60; Cl 3.37 2.96 0.03; Cl -0.95 8.62 2.03; Cl 5.43 1.86 2.17; Cl 7.11 4.69 2.15; Cl -1.64 5.44 2.15; Cl 1.44 6.57 2.23; Cl 4.00 4.93 2.27; Cl -0.42 0.23 2.19"}}, {"copies": 15, "per_nm²": 12.4, "mean_of_all_copies_eV": {"rev-vdW-DF2": -1.95, "r²SCAN+rVV10": -2.12, "optB88-vdW": -1.99, "RPBE": -1.46}, "in_rev-vdW-DF2": {"copies_by_their_bonds": {"Cl to 2 Al": 8, "Cl to 1 Al": 4, "Cl to 4 Al": 2, "Cl to 3 Al and 1 Ni": 1}, "bonds_to_the_slab_Å": {"Cl–Al": "2.13 to 2.67", "Cl–Ni": "2.30"}, "to_the_nearest_other_copy_Å": "2.77 to 3.11", "mean_bader_charge_e": -0.82, "work_function_eV": 5.53, "largest_move_of_a_slab_atom_Å": 1.75, "the_last_copy_is_bonded": "Cl to 2 Al", "the_last_copy's_wavenumbers_cm-1": "178 203 284", "structure_Å": "Cl -0.09 4.33 1.21; Cl 7.42 6.19 -0.07; Cl 7.79 2.03 2.10; Cl -2.34 7.89 2.14; Cl 0.81 6.98 2.05; Cl 5.84 4.47 2.08; Cl -0.84 1.64 2.30; Cl 2.25 3.59 2.50; Cl 6.13 8.51 1.69; Cl 0.12 10.00 1.93; Cl 3.81 6.51 2.33; Cl 2.12 0.38 2.24; Cl 4.25 2.10 1.20; Cl 3.16 9.47 2.24; Cl 9.03 4.91 2.19"}}], "denser_layers": "With 16 copies DFT's relaxations left no such layer: one of the slab's atoms left its site (2 starts). So the last row is where the search ended, and a real layer may saturate before or after it.", "lower_structures": ["In rev-vdW-DF2, with 15 in the cell, a start in which one of the slab's atoms left its site ended 4.07 eV a cell lower, so that layer is at best metastable."], "whether_the_methods_agree_on_further_copies": {"margin_eV": 0.05, "on_each_member's_sign": {"agree": 6, "disagree": 0}, "on_each_pair's_order": {"agree": 15, "disagree": 0}}, "doubts": ["Some of these results are doubtful; see the notes after them."], "notes_on_the_results": {"doubts": ["With 14, 15 in the cell, atoms of the slab move by up to 1.8 Å, which the listed structures don't show. So those energies include a lifting of atoms or a rebuilding of the face, which wasn't searched for itself. They can lie several eV a cell above the lowest, so no further copy's energy is listed between such a row and the next."]}, "run_times": ["a search for a fragment's layers with the learned potential PET-MAD (110 atoms): 2,954 s on 16 vCPUs (AMD EPYC).", "anneals by molecular dynamics, and relaxations with a learned potential, and not DFT, 9 runs (91 to 106 atoms): 72 to 140 s each on one shared H100.", "relaxations with a learned potential, and not DFT, 9 runs (91 to 106 atoms): 1 to 4 s each on one shared H100.", "rev-vdW-DF2 relaxation of a slab in our DFT code, 35 runs (90 to 106 atoms): 31 to 881 s each on 16 vCPUs (AMD EPYC, Intel Xeon).", "rev-vdW-DF2 single point on a slab in our DFT code, with a search for lower electronic states, 10 runs (90 to 105 atoms): 43 to 654 s each on 16 vCPUs (AMD EPYC, Intel Xeon).", "r²SCAN+rVV10 single point on a slab in our DFT code, with a search for lower electronic states, 9 runs (90 to 105 atoms): 132 to 449 s each on 16 vCPUs (AMD EPYC, Intel Xeon).", "optB88-vdW single point on a slab in our DFT code, with a search for lower electronic states, 9 runs (90 to 105 atoms): 32 to 90 s each on 16 vCPUs (AMD EPYC, Intel Xeon).", "RPBE single point on a slab in our DFT code, with a search for lower electronic states, 9 runs (90 to 105 atoms): 34 to 127 s each on 16 vCPUs (AMD EPYC, Intel Xeon).", "rev-vdW-DF2 force constants of an adsorbate by finite differences in our DFT code, 8 runs (91 to 105 atoms): 72 to 303 s each on 16 vCPUs (AMD EPYC, Intel Xeon)."]}